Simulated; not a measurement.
{"formula": "Pb3(PO4)2", "space_group": "R-3m", "property": "electric field gradients and quadrupole couplings", "method": {"name": "r²SCAN+rVV10", "program": "dft", "known_error": "In our tests on 74 crystals, 83 quadrupole couplings of various elements lay typically 10% from the measured ones, and within 25% four times in five, though small ones can be far off."}, "notes": ["The gradients are for atoms at rest. Vzz is the tensor's principal value of largest size. A coupling is the size of eQVzz/h, for the isotope's tabulated quadrupole moment Q (Stone, IAEA, INDC(NDS)-0833, 2021). A site's number counts its element's sites in the structure's order.", "Spin–orbit coupling is left out, which can move the gradients at and beside Pb. In our tests it moved some heavy elements' by next to nothing, and Bi's in Bi₂Se₃ by over half.", "We haven't compared a gradient at Pb1 and Pb2 with measurement, so the known error doesn't cover it.", "The remaining notes are on the crystal's structure and ground state.", "The gap in r²SCAN+rVV10 is typically 20 to 30% too narrow, by our tests.", "With spin–orbit coupling a gap in r²SCAN+rVV10 is usually too narrow, so it needn't be nearer the real one than the gap without."], "caution": "The crystal's structure or ground state is in some doubt; see the notes after the results.", "structure": {"cell": {"a": 5.454, "c": 20.163}, "sites": [["Pb", "3a", 0, 0, 0], ["Pb", "6c", 0, 0, 0.2111], ["P", "6c", 0, 0, 0.4042], ["O", "6c", 0, 0, 0.3279], ["O", "18h", 0.1542, 0.8458, 0.5698]], "relaxed_in": "r²SCAN+rVV10", "starting_structure": "a calculated one from the Materials Project"}, "values": {"sites": {"Pb1": {"Vzz_1e21_V_per_m2": -19.7, "asymmetry": 0.0}, "Pb2": {"Vzz_1e21_V_per_m2": -8.29, "asymmetry": 0.0}, "P": {"Vzz_1e21_V_per_m2": -0.053, "asymmetry": 0.0}, "O1": {"Vzz_1e21_V_per_m2": 9.72, "asymmetry": 0.0, "Vzz_axis": "along c (towards a neighbouring P)", "isotope": "17O", "quadrupole_coupling_size_MHz": 6.02, "highest_NQR_line_MHz": 1.8}, "O2": {"Vzz_1e21_V_per_m2": 7.12, "asymmetry": 0.37, "Vzz_axis": "towards a neighbouring P", "isotope": "17O", "quadrupole_coupling_size_MHz": 4.41, "highest_NQR_line_MHz": 1.29}}}, "ground_state": {"method": "r²SCAN+rVV10", "program": "dft", "energy_above_hull_meV_per_atom": 5, "magnetic_order": "none"}, "notes_on_the_results": {"notes": ["By Löwdin's projections, O1's p orbital along the axis of Vzz holds 1.53 electrons, and the two across it 1.79 each on average; O2's p orbital along the axis of Vzz holds 1.56 electrons, and the two across it 1.75 each on average. These counts move charge from anions to cations, so they compare only between sites with like neighbours, and to about 0.03 electron. In our tests such counts followed large changes of a gradient, but not always those of about 10%.", "The remaining notes are on the crystal's structure and ground state.", "The crystal lies 5 meV per atom above another structure of this formula, a measured one (COD 2102242) in space group C2/c."]}, "run_times": {"this_property": ["r²SCAN+rVV10 single point with electric field gradients (13 atoms, 245 k-points): 15 s on 4 vCPUs (AMD EPYC).", "r²SCAN+rVV10 single point (13 atoms, 245 k-points): 18 s on 4 vCPUs (AMD EPYC).", "Together these used 2.2 vCPU-minutes."]}}